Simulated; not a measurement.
{"formula": "BaMg2PtAg", "space_group": "I4mm", "property": "plasma frequency and Fermi velocity", "method": {"name": "r²SCAN", "program": "The DFT code and BoltzTraP2 26.3.1", "known_error": "In our tests on 28 metals, its plasma frequencies missed the measured ones by 13% in the median and were mostly too high, most of all in the magnets Fe and FeSn, at 1.7 and 2.6 times the measured."}, "notes": ["BoltzTraP2 interpolated the bands from 161 irreducible k-points. The sums over the Fermi surface are at 300 K, without spin–orbit coupling. The plasma frequency is Drude's, unscreened. All electrons are taken to have one mean free path λ, which isn't calculated. Correlations that make electrons heavier are left out."], "values": {"plasma_frequency_eV": 4.53, "rms_fermi_velocity_1e5_m_per_s": 6.58, "resistivity_times_mean_free_path_1e-16_ohm_m2": 17.1, "lowest_plasma_frequency_eV": 4.39, "highest_plasma_frequency_eV": 4.8, "resistivity_times_mean_free_path_along_best_axis_1e-16_ohm_m2": 16.5, "resistivity_times_mean_free_path_along_worst_axis_1e-16_ohm_m2": 17.4}, "structure": {"cell": {"a": 4.459, "c": 12.334}, "sites": [["Ba", "2a", 0, 0, 0], ["Mg", "4b", 0, 0.5, 0.2365], ["Pt", "2a", 0, 0, 0.6146], ["Ag", "2a", 0, 0, 0.3843]], "relaxed_in": "r²SCAN", "starting_structure": "a calculated one from the Open Quantum Materials Database"}, "ground_state": {"method": "r²SCAN", "program": "dft", "energy_above_hull_meV_per_atom": 45, "magnetic_order": "none"}, "notes_on_the_results": {"notes": ["The plasma frequency is 4.39 eV in the ab plane and 4.80 along c, with a root mean square of 4.53. On their own k-mesh, these sums have 0.44 states per eV and atom at the Fermi level.", "The resistivity times λ is 17.4 × 10⁻¹⁶ Ω m² in the ab plane and 16.5 along c, with a harmonic mean of 17.1."]}, "run_times": {"this_property": ["r²SCAN single point with band energies, 3 runs (5 atoms, 400 k-points): from 16 s (bands at 65 k-points) to 29 s (bands at 161 k-points) on 4 vCPUs (AMD EPYC), summing to 73 s.", "BoltzTraP2, band interpolation and Boltzmann transport, 2 runs (5 atoms, 5 bands): 13 s (65 irreducible k-points) and 14 s (161 irreducible k-points) on 4 vCPUs (AMD EPYC).", "Together these used 6.7 vCPU-minutes."]}}